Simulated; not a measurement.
{"material": "amorphous Al₆₀Si₂₂Ti₁₈ oxide", "family": "silicate glasses and oxynitrides", "design": {"base": "Al", "second": "Si", "second_percent": 22, "third": "Ti", "third_percent": 18, "fourth": null, "fourth_percent": 0, "nitrogen": 0}, "nominal_atomic_percent": {"Al": 22.22, "O": 62.96, "Si": 8.15, "Ti": 6.67}, "method": "One cell of this glass, which learned potentials quenched from the melt and DFT then relaxed. One cell's values scatter about the glass's. Springs kept the hot anions from pairing. So fast a quench leaves more disorder than a real glass has, and the composition may really crystallise or unmix. VASP then calculated the cells in r²SCAN+rVV10 at one k-point, without spin. A learned potential proposes how the ions follow a strain or a field, and directions in which it slides are pinned. That can leave one cell's modulus a fifth too high. The moduli are Voigt's averages, an upper bound. Neighbours are counted within 1.32 times the cation's usual distance to its three nearest anions, and their means are over the cations. The mean bond length averages each kind of bond's median. The formation energy is from the elements' crystals and molecules, with no correction. The electrons' responses are plain r²SCAN's. The spectrum is of independent electrons on a finer mesh, with the empty bands raised by HSE06's shift. Tauc's line is fitted where α is 30,000 to 200,000 per cm, and no gap is given where it ends well below the cells' lowest transitions. The index is at 633 nm, from ε∞ in a finite field, with that spectrum's dispersion.", "check_against_measurements": {"summary": "Against measurements on dense films and bulk glasses of oxides and oxynitrides, this method's mean error, and its root-mean-square error in a change, were: density 1% low and 5% (45 cases); Young's modulus 18% low and 21% (29 cases); index 1% high and 3% (34 cases); dielectric constant κ 3% low and 37% (76 cases); Tauc gap 13% low and 23% (31 cases, and 1 with no value). Over amorphous materials of all sorts, they were 1% high and 2% for 50 bond lengths, and 1% high and 13% for 53 coordination numbers. No formation energy or thermal conductivity was compared.", "properties": {"density": {"bar": "met", "least_change_taken_as_resolved": "12%"}, "Young's modulus": {"bar": "missed, with an error in a change of 21% (23% among films), against a bar of 11% and 64% for predicting no change", "least_change_taken_as_resolved": "26%"}, "refractive index": {"bar": "missed, with an error in a change of 4.1% among films, against a bar of 3.5% and 19% for predicting no change", "least_change_taken_as_resolved": "7%"}, "dielectric constant κ": {"bar": "missed, with an error in a change of 37% (45% among films), against a bar of 15% and 90% for predicting no change", "least_change_taken_as_resolved": "45%"}, "Tauc gap": {"bar": "missed, with an error in a change of 23%, against a bar of 9% and 39% for predicting no change", "least_change_taken_as_resolved": "26%"}, "mean bond length": {"bar": "missed, with an error in a change of 2.7% among films, against a bar of 2% and 22% for predicting no change", "least_change_taken_as_resolved": "4%"}, "mean coordination number": {"bar": "missed, with an error in a change of 13% (15% among films), against a bar of 10% and 69% for predicting no change", "least_change_taken_as_resolved": "17%"}}}, "atoms_in_the_cell": {"Al": 22, "O": 61, "Si": 8, "Ti": 6}, "density_g_per_cm3": 3.116, "youngs_modulus_gpa": 120.614, "mean_coordination": 4.694, "mean_bond_length_angstrom": 1.795, "formation_energy_ev_per_atom": -3.156, "bulk_modulus_gpa": 85.25, "shear_modulus_gpa": 47.704, "failures": [], "structure_from_the_learned_potential": {"cubic_cell_side_angstrom": 10.382, "positions_angstrom": {"Al": [[0.996, 2.841, 9.554], [5.373, 3.56, 8.756], [1.436, 8.793, 3.32], [2.018, 10.141, 5.784], [0.241, 0.345, 1.186], [2.213, 5.465, 4.998], [9.163, 9.39, 5.248], [6.221, 6.274, 8.671], [6.408, 4.988, 3.334], [1.214, 6.531, 1.834], [8.876, 5.23, 1.543], [6.321, 8.252, 3.494], [4.926, 3.726, 5.579], [8.181, 10.131, 2.329], [0.881, 3.256, 2.057], [3.767, 6.268, 2.325], [0.154, 1.135, 4.177], [8.89, 7.024, 3.695], [5.97, 1.689, 3.869], [5.299, 1.106, 6.684], [8.334, 3.385, 8.889], [2.919, 2.486, 4.305]], "O": [[7.241, 1.279, 2.55], [5.312, 2.739, 10.32], [6.791, 9.022, 1.658], [4.422, 4.984, 9.122], [1.757, 1.357, 4.985], [2.288, 5.872, 3.267], [7.04, 6.624, 3.807], [8.447, 9.154, 6.89], [7.497, 6.662, 7.5], [0.104, 2.971, 3.661], [0.232, 7.491, 3.105], [2.547, 3.522, 10.258], [1.79, 5.507, 8.835], [4.476, 1.888, 4.896], [0.338, 7.201, 0.237], [9.258, 0.914, 5.441], [3.448, 0.8, 0.722], [9.217, 7.466, 5.434], [1.328, 9.711, 7.295], [4.377, 8.826, 0.154], [1.535, 1.649, 8.458], [7.415, 4.241, 1.883], [6.89, 4.434, 8.708], [10.056, 3.889, 8.976], [9.686, 0.723, 2.711], [5.011, 2.792, 7.218], [9.322, 9.482, 1.036], [6.287, 6.958, 10.341], [9.674, 0.339, 8.814], [8.161, 2.124, 7.632], [5.447, 9.934, 3.915], [5.338, 5.354, 6.003], [1.601, 10.21, 2.217], [7.825, 8.808, 9.435], [2.443, 7.989, 1.974], [5.008, 7.589, 2.326], [9.988, 7.114, 7.941], [5.086, 2.194, 2.355], [8.751, 3.456, 5.522], [8.088, 9.056, 3.821], [8.518, 6.955, 1.88], [2.502, 2.801, 2.591], [4.951, 7.184, 7.818], [1.314, 9.904, 10.045], [0.302, 4.843, 1.51], [6.27, 3.53, 4.348], [4.018, 10.221, 6.284], [8.783, 5.751, 10.155], [9.125, 5.199, 3.553], [6.21, 0.317, 7.983], [0.489, 2.1, 0.743], [6.793, 1.346, 5.543], [4.855, 4.987, 2.597], [2.884, 5.939, 0.781], [3.178, 3.988, 5.141], [2.835, 9.106, 4.491], [5.152, 7.908, 5.222], [7.971, 2.361, 10.32], [0.471, 9.649, 4.681], [0.598, 4.944, 5.417], [3.006, 6.651, 5.978]], "Si": [[0.875, 0.185, 8.562], [4.575, 6.717, 6.348], [2.981, 5.076, 9.81], [8.207, 2.03, 6.036], [4.381, 9.322, 4.966], [5.645, 8.118, 0.868], [8.716, 7.476, 6.993], [9.849, 4.203, 4.598]], "Ti": [[2.769, 9.467, 0.768], [8.828, 7.812, 0.314], [6.794, 2.602, 1.235], [0.032, 5.917, 9.203], [3.815, 2.428, 1.143], [7.896, 10.235, 8.399]]}}, "structure_relaxed_by_dft": {"cubic_cell_side_angstrom": 10.351, "positions_angstrom": {"Al": [[1.03, 2.821, 9.512], [5.385, 3.54, 8.736], [1.44, 8.771, 3.299], [2.007, 10.086, 5.769], [0.252, 0.35, 1.181], [2.211, 5.463, 4.976], [9.138, 9.356, 5.255], [6.133, 6.243, 8.665], [6.398, 4.942, 3.289], [1.233, 6.523, 1.813], [8.866, 5.215, 1.539], [6.301, 8.22, 3.489], [4.915, 3.721, 5.578], [8.174, 10.085, 2.329], [0.881, 3.248, 2.053], [3.785, 6.211, 2.286], [0.158, 1.129, 4.173], [8.862, 7.014, 3.679], [5.947, 1.637, 3.869], [5.254, 1.108, 6.664], [8.326, 3.356, 8.883], [2.908, 2.474, 4.306]], "O": [[7.246, 1.264, 2.58], [5.323, 2.75, 10.308], [6.767, 8.998, 1.689], [4.455, 4.995, 9.072], [1.752, 1.346, 4.987], [2.317, 5.857, 3.244], [7.007, 6.582, 3.772], [8.363, 9.135, 6.872], [7.405, 6.638, 7.485], [0.1, 2.958, 3.655], [0.239, 7.464, 3.097], [2.559, 3.544, 10.183], [1.81, 5.536, 8.752], [4.459, 1.873, 4.906], [0.364, 7.162, 0.22], [9.234, 0.904, 5.433], [3.347, 0.897, 0.633], [9.171, 7.428, 5.441], [1.306, 9.634, 7.27], [4.402, 8.892, 0.183], [1.531, 1.622, 8.403], [7.429, 4.194, 1.873], [6.898, 4.404, 8.695], [10.051, 3.86, 8.944], [9.674, 0.709, 2.705], [4.988, 2.793, 7.204], [9.304, 9.454, 1.017], [6.209, 6.908, 10.334], [9.628, 0.316, 8.77], [8.135, 2.103, 7.627], [5.445, 9.92, 3.917], [5.304, 5.348, 6.029], [1.625, 10.219, 2.224], [7.769, 8.771, 9.423], [2.42, 7.993, 1.936], [4.972, 7.568, 2.339], [9.885, 7.149, 7.983], [5.072, 2.108, 2.348], [8.719, 3.452, 5.521], [8.084, 8.999, 3.814], [8.506, 6.946, 1.848], [2.502, 2.816, 2.597], [4.89, 7.217, 7.823], [1.298, 9.874, 10.02], [0.322, 4.836, 1.501], [6.234, 3.515, 4.331], [3.981, 10.179, 6.281], [8.772, 5.707, 10.116], [9.103, 5.189, 3.532], [6.152, 0.34, 7.987], [0.501, 2.103, 0.732], [6.767, 1.329, 5.543], [4.874, 4.914, 2.471], [2.892, 5.941, 0.749], [3.172, 3.984, 5.125], [2.832, 9.078, 4.459], [5.153, 7.892, 5.22], [7.963, 2.292, 10.294], [0.471, 9.61, 4.668], [0.599, 4.941, 5.405], [2.981, 6.662, 5.954]], "Si": [[0.861, 0.159, 8.527], [4.545, 6.723, 6.353], [2.993, 5.096, 9.736], [8.18, 2.017, 6.03], [4.366, 9.296, 4.955], [5.631, 8.103, 0.883], [8.625, 7.46, 6.99], [9.817, 4.193, 4.589]], "Ti": [[2.775, 9.485, 0.768], [8.853, 7.783, 0.276], [6.794, 2.555, 1.242], [0.04, 5.881, 9.151], [3.815, 2.47, 1.148], [7.83, 10.217, 8.403]]}}, "run_times": ["melt and quench on the learned potential PET-MAD-S 1.6 (with VASP's single points, to correct its pressure), 6 runs (97 to 100 atoms): 6,157 to 6,892 s each on 4 vCPUs (AMD EPYC).", "r²SCAN+rVV10 relaxation in VASP, 6 runs (97 to 100 atoms): 379 to 1,266 s each on 16 vCPUs (AMD EPYC).", "r²SCAN response to a field in VASP, 4 runs (97 to 100 atoms): 1,277 to 1,720 s each on 16 vCPUs (AMD EPYC, Intel Xeon).", "r²SCAN+rVV10 force constants in VASP, 4 runs (97 to 100 atoms): 704 to 968 s each on 16 vCPUs (AMD EPYC).", "r²SCAN+rVV10 elastic constants in VASP, 6 runs (97 to 100 atoms): 664 to 1,671 s each on 16 vCPUs (AMD EPYC).", "HSE06 levels in VASP, 4 runs (97 to 100 atoms): 122 to 237 s each on 16 vCPUs (AMD EPYC).", "r²SCAN optical spectrum in VASP, 4 runs (97 to 100 atoms): 384 to 660 s each on 16 vCPUs (AMD EPYC, Intel Xeon)."]}